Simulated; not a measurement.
{"material": "amorphous SiO₂/largely crystalline HfO₂ with an oxide layer of 75% Ta and 25% Sc", "family": "dipole layers between amorphous silica and largely crystalline hafnia", "design": {"dopant": "Sc", "codopant": "Ta", "share": 75}, "added_cations_1e14_per_cm2": {"Sc": 1.81, "Ta": 5.44}, "method": "Learned potentials made this structure. NEP89 quenched the two films, and PET-MAD relaxed them, and then, with every mass set to 25 u, melted the middle of the stack at 5000 K, held it at 3200 K for 4.5 ps, cooled it to 1400 K in 9 ps and then to 100 K, and relaxed it. r²SCAN at 500 eV (PAW, Γ point, dipole correction) then relaxed it for up to 12 steps, towards 0.12 eV/Å. Atoms tagged 0 stayed where the potentials put them, and those tagged 2 moved as one body. The undoped stacks' and crystalline oxides' values were calculated beforehand in the DFT code, with the same PAW files. A threshold shift is the vacuum step of a blank, which is the same stack with a layer of HfO₂, less this stack's.", "check_against_measurements": "This method missed its check: for six elements, differences between mean shifts were 0.32 V off, where 0.25 was allowed and predicting no change gives 0.44. That supports a large change's direction, and not its size. The other quantities are unchecked. Measured with Sc alone, in other stacks: −0.05 V for a whole film of its oxide, with fixed charge taken out (Adachi et al., ECS Transactions 11(4), 157, 2007).", "limits": "There is no silicon channel, gate metal or fixed charge, and the layer was put at the interface by hand. The potentials have no explicit long-range electrostatics. PET-MAD's energies favour large dipoles more than r²SCAN's do, so it probably exaggerates differences between layers. The slab's free faces can set its gap. The melt's height is fixed by an assumed volume for each oxide, which the added thickness mostly repeats.", "note": "This is one small glass. Its step scatters from glass to glass by 0.6 to 1.2 V, depending on the layer, so only the mean of many is a prediction. A state's shares are as the DFT code divides it among the atoms, and another division would give other shares.", "zero_of_the_shifts": "The blank only adds HfO₂ to HfO₂, which should shift nothing, yet its vacuum step lies 0.26 ± 0.05 V from that of the stack with no layer, for an unknown cause. So the zero of these shifts is unsure by about that much, and those from the blank were mostly more negative than the measured ones. This layer's mean shift is negative from the blank and positive from the stack with no layer, so the calculation doesn't show which way it moves a threshold.", "threshold_shift_of_all_cells_V": {"mean": -0.075, "standard_error": 0.071, "cells": 124, "mean_from_the_stack_with_no_layer": 0.193}, "r2SCAN": {"vacuum_step_hafnia_less_silica_eV": -1.726, "slab_gap_eV": 3.78, "highest_filled_state_shares": {"Si": 0.0, "O": 0.93, "Hf": 0.06, "Ta": 0.0, "Sc": 0.0}, "lowest_empty_state_shares": {"Si": 0.0, "O": 0.36, "Hf": 0.04, "Ta": 0.53, "Sc": 0.08}, "threshold_shift_V": -0.296, "largest_force_left_eV_per_angstrom": 0.108, "dopants": {"Sc": {"effective_coordination_number": 4.18, "oxygen_bond_angstrom": 2.046, "share_of_its_oxygens_on_Si": 0.12, "share_of_its_oxygens_on_Hf": 0.62}, "Ta": {"effective_coordination_number": 5.23, "oxygen_bond_angstrom": 1.952, "share_of_its_oxygens_on_Si": 0.31, "share_of_its_oxygens_on_Hf": 0.55}}, "Si_O_Si_bridges": 42, "oxygens_on_one_Si": 12, "O_O_bonds": 0}, "structure_from_the_learned_potentials": {"cell_angstrom": [10.5, 10.5, 30.0], "elements": "Si O Si O Si O Si Si O O O Si O Si O O O Si O O O O Si O Si O O O O Si O O O O O O Si Si Si Si Si O O O O O Si O O O O O O O O O Si O O O Si Si O O O Si O Si O O Si Si O O Hf Hf O O Hf O Hf O O O O Hf Hf O Hf O Hf O O Hf O O O O O Hf O Hf O O O O Hf O O O O Hf O O Hf O O Hf Hf O O Hf O Hf Hf O Hf O O O Hf O O O Hf O O O O O O Hf Hf O O O Ta O O O Ta Ta O O O Sc O Ta O O Ta O O O Sc O O O Ta O", "tags": "01010000111111011111110110011001001011101000011110000010000101001101001012122112212112211222111221112121111122121111221112221212122122122212122211111111111111111111111111", "positions_angstrom": [[3.743, 9.258, 7.512], [4.708, 3.145, 11.356], [0.996, 9.025, 6.671], [2.606, 1.948, 10.273], [5.669, 6.847, 7.678], [3.729, 0.395, 7.726], [1.188, 6.043, 6.351], [9.689, 3.949, 6.12], [10.04, 9.43, 12.389], [6.651, 6.176, 15.34], [8.556, 3.808, 12.668], [8.706, 1.132, 9.542], [1.667, 7.128, 10.313], [1.826, 5.497, 10.677], [6.398, 7.084, 9.103], [3.761, 6.628, 18.977], [8.4, 8.703, 15.223], [7.582, 5.077, 12.462], [0.402, 4.818, 10.194], [8.661, 10.254, 10.353], [6.196, 4.607, 13.128], [0.571, 10.431, 14.657], [3.985, 4.706, 6.473], [4.799, 1.448, 17.394], [4.964, 9.184, 15.835], [5.349, 4.508, 5.547], [6.988, 3.467, 7.38], [8.841, 2.28, 10.663], [4.041, 0.744, 12.067], [10.188, 5.199, 8.786], [9.614, 4.097, 7.747], [1.354, 0.993, 12.434], [8.946, 6.193, 9.07], [3.477, 3.138, 6.711], [2.059, 5.289, 12.269], [4.702, 2.614, 8.793], [5.12, 1.986, 12.415], [8.667, 9.2, 11.554], [3.742, 3.12, 10.056], [4.295, 1.884, 7.408], [8.329, 2.262, 12.213], [2.595, 9.152, 6.363], [4.532, 5.652, 7.723], [8.241, 4.316, 5.414], [0.747, 9.041, 8.281], [3.004, 4.585, 9.941], [2.386, 5.477, 13.866], [8.426, 7.809, 10.815], [1.581, 6.845, 14.299], [8.18, 1.117, 6.376], [0.695, 7.567, 6.004], [9.844, 1.242, 8.386], [0.072, 10.287, 6.182], [0.232, 5.026, 5.534], [1.954, 9.834, 10.652], [2.716, 5.594, 5.948], [6.854, 4.629, 6.229], [5.634, 1.477, 6.596], [7.288, 1.22, 8.787], [6.753, 1.757, 12.285], [9.772, 1.103, 6.734], [0.082, 0.283, 13.18], [5.046, 8.304, 7.176], [3.22, 8.6, 8.905], [7.282, 5.436, 10.923], [7.714, 6.657, 9.957], [6.85, 6.189, 6.739], [1.778, 8.61, 9.579], [0.929, 5.877, 7.962], [10.278, 2.436, 5.936], [2.521, 0.713, 11.343], [7.044, 1.832, 7.291], [7.414, 8.096, 17.402], [2.846, 3.143, 22.573], [5.354, 1.051, 19.238], [1.597, 6.634, 24.159], [5.7, 4.889, 24.583], [3.972, 8.274, 20.91], [2.361, 10.386, 20.387], [0.451, 4.885, 24.586], [1.598, 3.137, 24.159], [9.455, 5.875, 16.246], [8.095, 3.136, 22.573], [6.717, 1.279, 20.811], [6.934, 3.417, 15.69], [9.509, 8.385, 23.055], [6.847, 3.137, 24.16], [2.202, 5.869, 16.895], [2.651, 3.164, 20.456], [0.453, 8.385, 24.58], [4.26, 8.389, 23.055], [5.374, 10.138, 22.77], [3.946, 4.918, 20.966], [3.994, 1.573, 15.708], [7.275, 0.976, 18.068], [0.453, 1.387, 24.582], [8.094, 6.64, 22.573], [1.456, 1.642, 20.411], [1.369, 4.752, 20.536], [5.184, 4.954, 19.291], [2.894, 4.89, 24.531], [7.878, 6.51, 20.544], [0.123, 6.633, 22.77], [0.719, 3.734, 17.78], [3.827, 10.056, 19.037], [1.174, 10.174, 18.659], [8.082, 10.315, 20.48], [5.931, 3.054, 19.283], [0.125, 3.137, 22.769], [2.844, 10.136, 22.572], [6.16, 7.006, 19.658], [9.51, 4.885, 23.056], [8.732, 3.451, 18.745], [6.7, 4.858, 20.751], [10.32, 4.845, 19.18], [9.237, 0.816, 16.453], [8.145, 1.39, 24.531], [1.596, 10.135, 24.156], [0.1, 8.538, 19.034], [3.98, 1.455, 20.807], [6.266, 9.6, 19.581], [9.51, 1.388, 23.055], [5.702, 1.387, 24.585], [6.846, 6.638, 24.158], [7.687, 3.055, 20.488], [2.895, 8.387, 24.53], [2.424, 6.621, 20.476], [2.894, 1.389, 24.524], [1.428, 8.502, 20.613], [8.141, 4.888, 24.528], [4.26, 4.888, 23.056], [9.219, 4.877, 20.935], [8.145, 8.388, 24.531], [8.094, 10.139, 22.574], [0.724, 6.825, 16.042], [5.374, 3.138, 22.771], [2.845, 6.638, 22.573], [5.703, 8.39, 24.582], [3.979, 5.497, 14.184], [0.121, 10.136, 22.769], [8.078, 6.455, 13.188], [4.262, 1.387, 23.054], [6.848, 10.138, 24.16], [5.374, 6.639, 22.768], [0.338, 8.558, 16.908], [6.29, 10.166, 16.051], [5.566, 4.5, 14.894], [4.848, 2.436, 13.976], [3.699, 10.1, 15.462], [8.844, 6.33, 18.764], [7.969, 9.978, 16.979], [7.751, 6.341, 16.996], [7.427, 9.19, 12.638], [6.524, 5.186, 17.746], [4.193, 3.727, 16.099], [8.037, 2.554, 17.1], [9.289, 1.313, 13.114], [4.828, 8.333, 19.139], [5.444, 8.32, 14.525], [4.745, 8.324, 17.183], [2.319, 3.991, 16.789], [8.937, 9.69, 18.676], [0.854, 6.639, 18.996], [1.776, 4.308, 14.878], [0.812, 0.221, 16.539], [2.132, 1.916, 16.342], [9.057, 8.357, 20.838], [9.193, 1.41, 20.903], [7.238, 7.946, 14.051], [3.352, 3.82, 18.614]]}, "structure_after_r2SCAN": {"cell_angstrom": [10.5, 10.5, 30.0], "elements": "Si O Si O Si O Si Si O O O Si O Si O O O Si O O O O Si O Si O O O O Si O O O O O O Si Si Si Si Si O O O O O Si O O O O O O O O O Si O O O Si Si O O O Si O Si O O Si Si O O Hf Hf O O Hf O Hf O O O O Hf Hf O Hf O Hf O O Hf O O O O O Hf O Hf O O O O Hf O O O O Hf O O Hf O O Hf Hf O O Hf O Hf Hf O Hf O O O Hf O O O Hf O O O O O O Hf Hf O O O Ta O O O Ta Ta O O O Sc O Ta O O Ta O O O Sc O O O Ta O", "tags": "01010000111111011111110110011001001011101000011110000010000101001101001012122112212112211222111221112121111122121111221112221212122122122212122211111111111111111111111111", "positions_angstrom": [[3.743, 9.258, 7.512], [4.616, 3.179, 11.328], [0.996, 9.025, 6.671], [2.539, 1.956, 10.244], [5.669, 6.847, 7.678], [3.729, 0.395, 7.726], [1.188, 6.043, 6.351], [9.689, 3.949, 6.12], [9.872, 9.434, 12.444], [6.172, 6.375, 15.22], [8.273, 3.844, 12.759], [8.695, 1.162, 9.55], [1.631, 7.133, 10.278], [1.772, 5.507, 10.638], [6.398, 7.084, 9.103], [3.109, 6.889, 18.836], [7.96, 8.845, 15.141], [7.333, 5.14, 12.506], [0.367, 4.788, 10.183], [8.684, 10.267, 10.332], [5.885, 4.765, 13.107], [0.329, 10.512, 14.652], [3.985, 4.706, 6.473], [4.242, 1.566, 17.239], [4.508, 9.416, 15.637], [5.349, 4.508, 5.547], [6.988, 3.467, 7.38], [8.694, 2.317, 10.686], [3.883, 0.812, 12.122], [10.188, 5.199, 8.786], [9.614, 4.097, 7.747], [1.176, 1.013, 12.381], [8.946, 6.193, 9.07], [3.477, 3.138, 6.711], [1.903, 5.317, 12.228], [4.702, 2.614, 8.793], [4.947, 2.061, 12.442], [8.554, 9.214, 11.527], [3.682, 3.126, 10.018], [4.295, 1.884, 7.408], [8.137, 2.311, 12.226], [2.595, 9.152, 6.363], [4.532, 5.652, 7.723], [8.241, 4.316, 5.414], [0.747, 9.041, 8.281], [2.953, 4.595, 9.907], [1.998, 5.598, 13.827], [8.4, 7.8, 10.814], [1.086, 6.914, 14.17], [8.18, 1.117, 6.376], [0.695, 7.567, 6.004], [9.844, 1.242, 8.386], [0.072, 10.287, 6.182], [0.232, 5.026, 5.534], [1.917, 9.836, 10.651], [2.716, 5.594, 5.948], [6.854, 4.629, 6.229], [5.634, 1.477, 6.596], [7.288, 1.22, 8.787], [6.568, 1.792, 12.363], [9.772, 1.103, 6.734], [-0.1, 0.326, 13.156], [5.046, 8.304, 7.176], [3.22, 8.6, 8.905], [7.221, 5.437, 10.926], [7.705, 6.638, 9.96], [6.85, 6.189, 6.739], [1.768, 8.618, 9.57], [0.929, 5.877, 7.962], [10.278, 2.436, 5.936], [2.399, 0.742, 11.341], [7.044, 1.832, 7.291], [6.833, 8.326, 17.266], [2.131, 3.387, 22.472], [4.702, 1.3, 19.123], [0.882, 6.879, 24.058], [4.985, 5.134, 24.482], [3.302, 8.526, 20.787], [1.705, 10.603, 20.301], [-0.264, 5.13, 24.484], [0.883, 3.381, 24.058], [8.912, 6.064, 16.21], [7.38, 3.381, 22.472], [6.048, 1.518, 20.692], [6.52, 3.686, 15.733], [8.794, 8.629, 22.954], [6.132, 3.382, 24.058], [1.501, 6.019, 16.761], [1.975, 3.381, 20.364], [-0.262, 8.63, 24.478], [3.545, 8.633, 22.954], [4.66, 10.383, 22.668], [3.264, 5.175, 20.855], [3.443, 1.789, 15.572], [6.758, 1.24, 17.947], [-0.262, 1.632, 24.481], [7.379, 6.884, 22.471], [0.788, 1.861, 20.351], [0.706, 4.96, 20.434], [4.538, 5.195, 19.19], [2.179, 5.135, 24.43], [7.222, 6.756, 20.443], [-0.592, 6.878, 22.668], [0.084, 3.903, 17.673], [3.157, 10.293, 18.923], [0.504, 10.402, 18.616], [7.413, 10.556, 20.372], [5.266, 3.297, 19.178], [-0.59, 3.382, 22.668], [2.129, 10.381, 22.47], [5.506, 7.299, 19.597], [8.795, 5.13, 22.955], [8.086, 3.723, 18.672], [6.032, 5.107, 20.634], [9.692, 5.072, 19.068], [8.768, 0.977, 16.355], [7.43, 1.635, 24.43], [0.881, 10.38, 24.055], [-0.542, 8.726, 18.962], [3.313, 1.69, 20.701], [5.617, 9.872, 19.414], [8.795, 1.632, 22.954], [4.987, 1.632, 24.483], [6.131, 6.882, 24.057], [7.012, 3.3, 20.38], [2.18, 8.632, 24.428], [1.787, 6.852, 20.366], [2.179, 1.633, 24.423], [0.758, 8.723, 20.543], [7.426, 5.133, 24.426], [3.545, 5.133, 22.955], [8.558, 5.13, 20.831], [7.43, 8.632, 24.43], [7.379, 10.383, 22.472], [0.122, 7.056, 15.872], [4.659, 3.382, 22.669], [2.13, 6.882, 22.471], [4.988, 8.634, 24.481], [3.583, 5.709, 14.187], [-0.594, 10.381, 22.668], [7.794, 6.541, 13.213], [3.547, 1.632, 22.952], [6.133, 10.382, 24.059], [4.658, 6.884, 22.667], [-0.201, 8.745, 16.859], [5.817, 10.406, 15.892], [5.116, 4.657, 14.839], [4.554, 2.623, 13.948], [3.277, 10.336, 15.183], [8.23, 6.594, 18.686], [7.424, 10.204, 16.891], [7.169, 6.561, 16.903], [7.211, 9.249, 12.479], [5.832, 5.531, 17.656], [3.687, 3.903, 16.035], [7.693, 2.746, 16.995], [9.113, 1.352, 13.088], [4.174, 8.585, 18.986], [5.07, 8.536, 14.371], [4.192, 8.62, 17.02], [1.736, 4.135, 16.72], [8.309, 9.879, 18.607], [0.242, 6.85, 18.92], [1.395, 4.375, 14.76], [0.292, 0.396, 16.533], [1.59, 2.099, 16.308], [8.375, 8.591, 20.764], [8.511, 1.652, 20.795], [6.86, 8.074, 13.93], [2.721, 4.028, 18.514]]}, "run_times": ["melt and quench of 2 cells with the learned potential PET-MAD, 64 runs (170 atoms): 2,195 to 5,505 s each on 4 vCPUs (AMD EPYC, Intel Xeon).", "r²SCAN relaxation, 126 runs (170 atoms): 146 to 971 s each on 16 vCPUs (AMD EPYC, Intel Xeon).", "HSE06 single point, 4 runs (170 atoms): 446 to 531 s each on 16 vCPUs (AMD EPYC)."]}